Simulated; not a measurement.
{"formula": "TlSe", "space_group": "I4/mcm", "property": "sound speeds, the Debye temperature, and rough estimates of the thermal conductivity", "method": {"name": "Christoffel's equation for sound, starting from the crystal as relaxed in MS2", "program": "VASP 6.6.1", "run_in": "MS2", "by_quantity": ["Debye temperature, longitudinal speed of sound, transverse speed of sound: MS2, from the elastic constants"], "in_general": "The elastic constants, from strained cells in the ground state's own method, give the speeds and the Debye temperature. Cahill's model gives the conductivity of a glass, and Slack's formula a rough one for the crystal, with no scattering calculated and the anharmonicity guessed from Poisson's ratio. In our test on 51 measured crystals, with r²SCAN's elastic constants, Slack's was typically off by a factor of 2.6, either way. The ground state's own program gives the stresses. Our own scripts fit the elastic constants to them, and apply the published formulas."}, "structure": {"cell": {"a": 8.043, "c": 7.006}, "sites": [["Tl", "4a", 0, 0, 0.25], ["Tl", "4b", 0, 0.5, 0.25], ["Se", "8h", 0.1798, 0.6798, 0]], "relaxed_in": "MS2", "starting_structure": "a measured one from the Crystallography Open Database"}, "values": {"longitudinal_sound_speed_of_a_polycrystal_in_km/s": 2.32, "shear_sound_speed_of_a_polycrystal_in_km/s": 1.27, "Debye_mean_of_the_sound_speeds_in_km/s": 1.4, "highest_sound_speed_in_any_direction_in_km/s": 2.82, "lowest_sound_speed_in_any_direction_in_km/s": 1.19, "acoustic_impedance_of_a_polycrystal_in_MRayl": 19.3, "Debye_temperature_from_the_elastic_constants_in_K": 137, "least_lattice_thermal_conductivity_at_300_K_by_Cahill's_model_in_W/(m_K)": 0.29, "lattice_thermal_conductivity_at_300_K_by_Slack's_formula_in_W/(m_K)": 1.0}, "notes_on_the_results": {"notes": ["Sound, from the elastic constants by VASP's MS2: in a polycrystal 2.32 km/s lengthwise and 1.27 in shear, from a bulk modulus of 26.8 GPa, a shear modulus of 13.4 GPa and a density of 8.31 g/cm³. Its acoustic impedance is 19.3 MRayl.", "The three waves' speeds in km/s are 2.23, 1.20 and 1.19 along a; 2.82, 1.19 and 1.19 along c. Over all directions they range from 1.19 to 2.82.", "Debye temperature: 137 K, from a mean speed of 1.40 km/s, which is over the single crystal's directions and weights the slowest waves most.", "Cahill's model gives 0.29 W/(m K) at 300 K for the conductivity that its lattice would have as a glass, which is roughly the least that it could have.", "Slack's formula gives 1 W/(m K) at 300 K, for 8 atoms in the primitive cell and a Grüneisen parameter of 1.69, which is only guessed from Poisson's ratio, 0.29. No scattering of phonons was calculated."]}, "run_times": {"this_calculation": ["The learned potential PET-OMat, finite-difference Hessian to precondition DFT's relaxation, 5 runs (8 atoms): 10 to 13 s each on 4 vCPUs (AMD EPYC), summing to 62 s.", "VASP, MS2 relaxation in a fixed cell for the elastic constants, 5 runs (8 atoms, 6×6×6 k-mesh): from 62 s (1 step) to 8.4 min (4 steps) on 16 vCPUs (AMD EPYC), summing to 23 min.", "Together these used 6.3 vCPU-hours."]}}